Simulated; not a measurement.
{"guest": "Ag", "face": "Mo₃Si(110)", "about": "Ag in place of Mo, from the face inwards. That bears on whether it gathers at the face of a growing film of Mo3Si, or is buried in it. The face was cut from the crystal with a = 4.89 Å, with Si outermost.", "method": "Plane-wave PAW DFT in VASP 6.6.1, with its usual datasets at 450 eV. rev-vdW-DF2 made the structures, from the proposals of the learned potential PET-MAD. RPBE, BEEF-vdW and r²SCAN+rVV10 are single points on those, with all lengths scaled to each one's own lattice. The face is an ideal one, in a small cell with no other defect, and energies are electronic unless they say otherwise. The slab is Mo36Si16, 10.1 Å thick with its lowest 16 atoms held, in a cell of 0.68 nm² by 23.9 Å. Its k-mesh is 3×3 for structures and 4×4 shifted for energies, which are extrapolated from a Gaussian smearing of 0.2 eV, and have a dipole correction. The slab's runs have no spin, and each state was tested for a magnet from one start in rev-vdW-DF2. Against rev-vdW-DF2's, lengths are +0.8% in RPBE, +0.4% in BEEF-vdW, -0.2% in r²SCAN+rVV10. The guest is counted from solid Ag, and the atom that it replaces from solid Mo, which needn't be in equilibrium with this compound.", "search": "One Mo atom was replaced in each of 4 of its planes. At each site, PET-MAD relaxed 32 starts up to 1.5 Å off the site, and DFT the lowest one or two that stayed within 2.4 Å of it and left the other atoms on theirs. Any structure in which whole planes of the film had slid was set aside, even if lower, since these values are for the unfaulted film. The guest may be lower between the atoms, on top of the face, or where a neighbour has filled the site, none of which is sought here, and nor is any barrier.", "known_errors": ["Our check against measurements, mostly quoted ones, had only lone atoms in pure metals, with no halogen and only two on a lattice site. It added the interstitials' zero-point energies. For the deepest H's energy against the enthalpy of solution in the bulk, in 14 cases (H), rev-vdW-DF2 was off by a mean 0.11 eV (24% of their mean size), and by 21% in the changes between them, which met our mark. The first figure is 42% in RPBE, 52% in BEEF-vdW and 23% in r²SCAN+rVV10. For the face's state against the deepest, beside the enthalpy of segregation, in 15 cases (C, S, Si and H), rev-vdW-DF2 was off by a mean 0.29 eV (23% of their mean size), and by 56% in the changes between them, which missed our mark. The first figure is 25% in RPBE, 25% in BEEF-vdW and 30% in r²SCAN+rVV10. Those on a lattice site were off by 0.70 eV (50%) and 0.75 eV (79%), against measurements that we had marked beforehand as weak.", "In random samples, the differences between a case's states and tops moved by a mean 0.01 eV (1% of their mean size) and at most 0.10 eV, in 174 cases, with two more k-points each way in rev-vdW-DF2. Lone atoms' formation energies then moved by a mean 0.01 eV (1% of their mean size) and at most 0.14 eV, in 171 cases. The Bader charges' grid wasn't tested.", "Our DFT code, a second code with its own datasets, differed on the energies between states and tops by a mean 0.02 eV (1% of their mean size) and at most 0.14 eV, in 122 cases, and in r²SCAN+rVV10 by a mean 0.02 eV (1% of their mean size) and at most 0.15 eV, in 122 cases. It didn't repeat the formation energies.", "On lattice sites, a larger slab moved those differences in rev-vdW-DF2 by a mean 0.11 eV (13% of their mean size) and at most 0.53 eV, in 18 cases, and the formation energies by a mean 0.09 eV (5% of their mean size) and at most 0.59 eV, in 20 cases.", "Between the atoms, a larger slab moved those differences in rev-vdW-DF2 by a mean 0.08 eV (4% of their mean size) and at most 0.37 eV, in 9 cases, and the formation energies by a mean 0.05 eV (4% of their mean size) and at most 0.20 eV, in 9 cases.", "With three times the starts, on the same potential, 1 of 119 states and 1 of 15 tops were new or over 0.05 eV lower."], "sites": [{"site_under_the_outermost_atoms_Å": 0.6, "the_guest_lies": "in the site", "formation_energy_eV": {"rev-vdW-DF2": 0.77, "RPBE": 0.81, "BEEF-vdW": 0.87, "r²SCAN+rVV10": 0.96, "range": "0.19 eV, 22% of their mean size", "signs": "agree"}, "energy_over_that_at_4.1_Å_eV": {"rev-vdW-DF2": -1.96, "RPBE": -2.0, "BEEF-vdW": -2.04, "r²SCAN+rVV10": -2.01, "range": "0.08 eV, 4% of their mean size", "signs": "agree"}, "in_rev-vdW-DF2": {"move_off_the_site_Å": 0.45, "height_over_the_clean_face's_outermost_atoms_Å": -0.15, "nearest_neighbours_Å": {"Si": [2.57, 2.57, 2.82], "Mo": [2.9, 3.02, 3.02]}, "bader_charge_e": -0.15, "largest_move_of_a_film_atom_Å": 0.06, "it_and_its_neighbours_Å": "Ag 0.00 0.00 -0.15; Si 1.90 1.73 0.00; Si -1.00 -2.36 0.00; Si -2.30 1.62 -0.01; Mo -1.53 1.08 -2.37; Mo 2.65 -0.39 -1.54; Mo 1.25 -2.37 -1.54"}}, {"site_under_the_outermost_atoms_Å": 1.5, "the_guest_lies": "beside or over the vacancy, rather than in it", "formation_energy_eV": {"rev-vdW-DF2": 1.58, "RPBE": 1.51, "BEEF-vdW": 1.66, "r²SCAN+rVV10": 1.76, "range": "0.25 eV, 15% of their mean size", "signs": "agree"}, "energy_over_that_at_4.1_Å_eV": {"rev-vdW-DF2": -1.15, "RPBE": -1.3, "BEEF-vdW": -1.24, "r²SCAN+rVV10": -1.21, "range": "0.15 eV, 12% of their mean size", "signs": "agree"}, "in_rev-vdW-DF2": {"move_off_the_site_Å": 1.77, "height_over_the_clean_face's_outermost_atoms_Å": 0.24, "nearest_neighbours_Å": {"Si": [2.39, 2.39], "Mo": [2.88, 2.88, 2.95, 2.95]}, "bader_charge_e": -0.44, "largest_move_of_a_film_atom_Å": 0.21, "it_and_its_neighbours_Å": "Ag 0.00 0.00 0.24; Si -0.87 2.21 0.05; Si 0.88 -2.21 0.05; Mo -1.31 -1.87 -1.52; Mo 1.32 1.87 -1.52; Mo -2.79 0.45 -0.60; Mo 2.79 -0.44 -0.60"}}, {"site_under_the_outermost_atoms_Å": 2.4, "the_guest_lies": "in the site", "formation_energy_eV": {"rev-vdW-DF2": 2.42, "RPBE": 2.54, "BEEF-vdW": 2.63, "r²SCAN+rVV10": 2.63, "range": "0.21 eV, 8% of their mean size", "signs": "agree"}, "energy_over_that_at_4.1_Å_eV": {"rev-vdW-DF2": -0.31, "RPBE": -0.27, "BEEF-vdW": -0.28, "r²SCAN+rVV10": -0.34, "range": "0.07 eV, 23% of their mean size", "signs": "agree"}, "in_rev-vdW-DF2": {"move_off_the_site_Å": 0.06, "height_over_the_clean_face's_outermost_atoms_Å": -2.36, "nearest_neighbours_Å": {"Si": [2.47, 2.58, 2.8, 2.8], "Mo": [2.61, 2.67, 2.88, 2.88, 2.98, 2.98]}, "bader_charge_e": -0.45, "largest_move_of_a_film_atom_Å": 0.26, "it_and_its_neighbours_Å": "Ag 0.00 0.00 -2.36; Si -0.68 0.48 -0.04; Si 1.99 -1.41 -3.20; Mo -1.56 1.11 -4.14; Mo 1.54 -1.09 -0.48; Si 0.59 2.60 -3.24; Si -2.25 -1.42 -3.24; Mo 2.65 1.14 -2.35; Mo -0.20 -2.88 -2.35; Mo -0.14 -1.41 -4.99; Mo 1.28 0.60 -4.99"}}, {"site_under_the_outermost_atoms_Å": 4.1, "the_guest_lies": "in the site", "formation_energy_eV": {"rev-vdW-DF2": 2.73, "RPBE": 2.81, "BEEF-vdW": 2.9, "r²SCAN+rVV10": 2.97, "range": "0.24 eV, 8% of their mean size", "signs": "agree"}, "in_rev-vdW-DF2": {"move_off_the_site_Å": 0.08, "height_over_the_clean_face's_outermost_atoms_Å": -4.08, "nearest_neighbours_Å": {"Mo": [2.57, 2.59, 2.98, 2.98, 3.01, 3.01, 3.03, 3.03, 3.04, 3.04], "Si": [2.71, 2.71, 2.76, 2.79]}, "bader_charge_e": -0.38, "largest_move_of_a_film_atom_Å": 0.16, "it_and_its_neighbours_Å": "Ag 0.00 0.00 -4.08; Mo -1.52 1.07 -5.86; Mo 1.52 -1.08 -2.27; Si 2.06 1.54 -3.21; Si -0.77 -2.46 -3.21; Si 0.64 -0.45 -6.72; Si -2.16 1.53 -3.21; Mo 2.80 -0.47 -4.97; Mo 1.37 -2.48 -4.97; Mo -1.51 -1.93 -5.82; Mo 1.32 2.07 -5.82; Mo -1.49 -0.45 -1.48; Mo -0.07 1.56 -1.47; Mo -2.89 -0.94 -4.08; Mo -0.08 3.04 -4.08"}}], "run_times": ["rev-vdW-DF2 single points on a crystal at several volumes in VASP, 3 runs (1 to 8 atoms): 347 to 710 s each on 16 vCPUs (AMD EPYC).", "RPBE single points on a crystal at several volumes in VASP, 3 runs (1 to 8 atoms): 25 to 120 s each on 16 vCPUs (AMD EPYC).", "BEEF-vdW single points on a crystal at several volumes in VASP, 3 runs (1 to 8 atoms): 414 to 517 s each on 16 vCPUs (AMD EPYC, Intel Xeon).", "r²SCAN+rVV10 single points on a crystal at several volumes in VASP, 3 runs (1 to 8 atoms): 94 to 455 s each on 16 vCPUs (AMD EPYC).", "a search with the learned potential PET-MAD, 5 runs (52 atoms): 41 to 59 s each on 16 vCPUs (AMD EPYC).", "rev-vdW-DF2 relaxation of a slab in VASP, with the learned potential PET-MAD choosing the steps, 6 runs (52 atoms): 652 to 1,158 s each on 16 vCPUs (AMD EPYC).", "rev-vdW-DF2 single point on a slab in VASP, with Bader's charges by critic2, 5 runs (52 atoms): 577 to 882 s each on 16 vCPUs (AMD EPYC).", "RPBE, BEEF-vdW and r²SCAN+rVV10 single points on a slab in VASP, 5 runs (52 atoms): 2,684 to 3,636 s each on 16 vCPUs (AMD EPYC, Intel Xeon).", "rev-vdW-DF2 test for spin in VASP, 5 runs (52 atoms): 1,137 to 2,067 s each on 16 vCPUs (AMD EPYC)."]}